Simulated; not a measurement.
{"material": "amorphous Zn₅₃Si₂₀Sn₁₅In₁₂ oxide", "family": "amorphous oxide semiconductors", "design": {"base": "Zn", "second": "Si", "second_percent": 20, "third": "In", "third_percent": 12, "fourth": "Sn", "fourth_percent": 15}, "nominal_atomic_percent": {"In": 4.98, "O": 58.51, "Si": 8.3, "Sn": 6.22, "Zn": 21.99}, "method": "One cell of this glass, which learned potentials quenched from the melt and DFT then relaxed. One cell's values scatter about the glass's. Springs kept the hot anions from pairing. So fast a quench leaves more disorder than a real glass has, and the composition may really crystallise or unmix. VASP then calculated the cells in r²SCAN+rVV10 at one k-point, without spin. A cell counts as relaxed if no force is over 0.15 eV/Å. A learned potential proposes how the ions follow a strain or a field, and directions in which it slides are pinned. That can leave one cell's modulus a fifth too high. The moduli are Voigt's averages, an upper bound. Neighbours are counted within 1.32 times the cation's usual distance to its three nearest anions, and their means are over the cations. The mean bond length averages each kind of bond's median. The formation energy is from the elements' crystals and molecules, whose runs had their own cutoff and k-meshes, with no correction. The electrons' responses are plain r²SCAN's. The spectrum is of independent electrons on a finer mesh, with the empty bands raised by HSE06's shift. Tauc's line is fitted where α is 30,000 to 200,000 per cm, and no gap is given where it ends well below the cells' lowest transitions. The index is at 633 nm, from ε∞ in a finite field, with that spectrum's dispersion.", "check_against_measurements": {"summary": "Against measurements on dense films and bulk glasses of oxides and oxynitrides, this method's mean error, and its root-mean-square error in a change, were: density 1% low and 5% (45 cases); Young's modulus 18% low and 21% (29 cases); index 1% high and 3% (34 cases); dielectric constant κ 3% low and 37% (76 cases); Tauc gap 13% low and 23% (31 cases, and 1 with no value). Over amorphous materials of all sorts, they were 1% high and 2% for 50 bond lengths, and 1% high and 13% for 53 coordination numbers. No formation energy or thermal conductivity was compared.", "properties": {"density": {"bar": "met", "least_change_taken_as_resolved": "12%"}, "Young's modulus": {"bar": "missed, with an error in a change of 21% (23% among films), against a bar of 11% and 64% for predicting no change", "least_change_taken_as_resolved": "26%"}, "refractive index": {"bar": "missed, with an error in a change of 4.1% among films, against a bar of 3.5% and 19% for predicting no change", "least_change_taken_as_resolved": "7%"}, "dielectric constant κ": {"bar": "missed, with an error in a change of 37% (45% among films), against a bar of 15% and 90% for predicting no change", "least_change_taken_as_resolved": "57%"}, "mean bond length": {"bar": "missed, with an error in a change of 2.7% among films, against a bar of 2% and 22% for predicting no change", "least_change_taken_as_resolved": "4%"}, "mean coordination number": {"bar": "missed, with an error in a change of 13% (15% among films), against a bar of 10% and 69% for predicting no change", "least_change_taken_as_resolved": "17%"}}}, "atoms_in_the_cell": {"In": 4, "O": 58, "Si": 9, "Sn": 6, "Zn": 22}, "density_g_per_cm3": 5.216, "youngs_modulus_gpa": 89.918, "mean_coordination": 4.488, "mean_bond_length_angstrom": 1.948, "formation_energy_ev_per_atom": -2.002, "bulk_modulus_gpa": 83.936, "shear_modulus_gpa": 34.022, "failures": [], "structure_from_the_learned_potential": {"cubic_cell_side_angstrom": 10.711, "positions_angstrom": {"In": [[0.264, 5.423, 1.321], [2.878, 0.079, 7.668], [3.679, 0.893, 2.736], [4.028, 5.218, 2.863]], "O": [[6.436, 0.865, 8.482], [8.943, 9.736, 6.724], [2.042, 3.996, 8.54], [3.892, 1.468, 6.585], [6.011, 7.96, 1.556], [4.193, 3.256, 10.453], [1.243, 0.745, 8.863], [0.671, 9.73, 0.346], [10.56, 3.78, 2.814], [3.347, 8.771, 7.245], [3.392, 10.21, 1.381], [9.587, 3.766, 5.835], [8.828, 5.918, 1.891], [9.906, 1.679, 7.479], [0.91, 6.055, 7.145], [8.556, 7.247, 7.843], [8.85, 9.182, 1.316], [7.182, 2.771, 1.943], [2.183, 1.407, 4.113], [7.977, 8.14, 4.187], [5.933, 9.174, 8.997], [9.61, 0.94, 1.051], [3.33, 8.053, 10.108], [9.873, 3.782, 0.33], [0.52, 6.999, 2.771], [4.998, 9.332, 4.093], [9.72, 4.383, 8.578], [5.012, 6.486, 4.404], [2.168, 7.977, 4.84], [7.578, 2.24, 6.069], [3.82, 2.933, 2.245], [7.176, 10.565, 3.257], [0.367, 6.573, 10.295], [3.432, 5.606, 6.994], [0.012, 9.622, 3.516], [4.715, 3.867, 4.682], [6.28, 0.305, 0.29], [9.79, 1.388, 4.83], [7.552, 3.086, 9.95], [3.156, 7.223, 2.466], [5.31, 3.697, 7.408], [9.183, 10.234, 9.606], [7.298, 5.215, 6.527], [3.99, 0.268, 9.453], [5.239, 1.287, 4.067], [1.688, 3.689, 6.007], [5.697, 5.151, 1.663], [1.126, 10.288, 6.454], [0.476, 8.412, 8.285], [8.067, 5.653, 10.045], [5.309, 5.978, 9.21], [2.189, 5.439, 4.005], [2.312, 4.726, 1.12], [5.543, 7.282, 6.829], [9.443, 6.159, 5.164], [6.265, 10.632, 5.997], [1.861, 2.109, 0.672], [7.607, 4.387, 4.143]], "Si": [[2.005, 4.829, 7.138], [9.181, 2.192, 6.097], [9.811, 10.135, 0.415], [8.76, 4.168, 9.917], [5.575, 10.71, 9.577], [6.009, 10.573, 4.384], [2.99, 3.288, 0.859], [1.953, 7.007, 3.538], [8.452, 4.897, 5.415]], "Sn": [[10.373, 10.34, 8.006], [4.523, 7.696, 8.554], [0.684, 0.264, 4.655], [5.834, 1.841, 6.866], [10.195, 6.441, 8.556], [5.281, 5.31, 6.047]], "Zn": [[0.086, 2.379, 1.468], [6.191, 3.034, 3.584], [4.175, 4.347, 8.885], [2.229, 0.271, 10.699], [0.653, 4.236, 4.456], [8.614, 7.877, 6.001], [4.162, 8.133, 5.403], [9.363, 7.025, 3.351], [1.424, 8.173, 10.176], [7.1, 6.349, 1.01], [4.064, 8.381, 1.228], [8.887, 9.769, 3.347], [8.574, 4.06, 2.464], [7.825, 1.588, 0.532], [3.221, 2.715, 5.234], [5.981, 3.622, 0.546], [6.948, 9.606, 1.413], [6.208, 7.71, 3.502], [0.568, 2.729, 8.497], [7.077, 6.073, 8.36], [7.25, 9.808, 7.581], [1.532, 8.008, 6.66]]}}, "structure_relaxed_by_dft": {"cubic_cell_side_angstrom": 10.646, "positions_angstrom": {"In": [[0.28, 5.368, 1.31], [2.841, 0.077, 7.63], [3.715, 0.841, 2.738], [3.978, 5.194, 2.855]], "O": [[6.404, 0.856, 8.457], [8.888, 9.691, 6.66], [2.054, 4.01, 8.513], [3.86, 1.456, 6.565], [5.978, 7.891, 1.519], [4.182, 3.168, 10.384], [1.207, 0.773, 8.829], [0.662, 9.653, 0.365], [10.506, 3.763, 2.804], [3.339, 8.701, 7.181], [3.381, 10.12, 1.372], [9.533, 3.726, 5.738], [8.788, 5.874, 1.845], [9.819, 1.672, 7.416], [0.898, 6.039, 7.088], [8.496, 7.244, 7.783], [8.781, 9.073, 1.339], [7.149, 2.734, 1.933], [2.191, 1.374, 4.07], [7.912, 8.119, 4.146], [5.889, 9.095, 8.992], [9.539, 0.902, 1.103], [3.297, 7.991, 10.036], [9.846, 3.717, 0.285], [0.508, 6.997, 2.688], [4.921, 9.323, 4.028], [9.694, 4.336, 8.477], [4.957, 6.498, 4.403], [2.11, 8.033, 4.776], [7.511, 2.196, 5.947], [3.847, 2.878, 2.249], [7.113, 10.553, 3.246], [0.4, 6.488, 10.215], [3.427, 5.625, 6.947], [10.643, 9.524, 3.478], [4.655, 3.894, 4.627], [6.21, 0.319, 0.33], [9.749, 1.336, 4.76], [7.501, 3.064, 9.869], [3.137, 7.183, 2.448], [5.281, 3.672, 7.351], [9.095, 10.175, 9.575], [7.283, 5.167, 6.497], [3.942, 0.251, 9.402], [5.21, 1.318, 4.134], [1.685, 3.663, 5.991], [5.657, 5.113, 1.666], [1.118, 10.229, 6.427], [0.46, 8.384, 8.258], [8.072, 5.63, 9.942], [5.268, 5.916, 9.21], [2.134, 5.467, 4.026], [2.346, 4.684, 1.153], [5.604, 7.227, 6.841], [9.424, 6.133, 5.094], [6.212, 10.497, 6.006], [1.854, 2.074, 0.7], [7.528, 4.416, 4.095]], "Si": [[2.007, 4.824, 7.097], [9.119, 2.151, 6.013], [9.735, 10.041, 0.446], [8.728, 4.125, 9.815], [5.529, 10.64, 9.541], [5.967, 10.519, 4.395], [3.001, 3.231, 0.874], [1.912, 7.02, 3.504], [8.411, 4.885, 5.356]], "Sn": [[10.284, 10.297, 7.97], [4.489, 7.621, 8.502], [0.718, 0.213, 4.607], [5.803, 1.808, 6.835], [10.113, 6.412, 8.503], [5.269, 5.287, 6.006]], "Zn": [[0.091, 2.341, 1.493], [6.142, 3.03, 3.556], [4.145, 4.297, 8.845], [2.211, 0.255, 10.638], [0.603, 4.278, 4.476], [8.601, 7.84, 5.93], [4.114, 8.117, 5.359], [9.296, 7.065, 3.251], [1.408, 8.116, 10.119], [7.063, 6.296, 0.975], [4.049, 8.303, 1.195], [8.819, 9.801, 3.368], [8.516, 4.032, 2.435], [7.785, 1.56, 0.51], [3.209, 2.693, 5.198], [5.947, 3.584, 0.547], [6.891, 9.547, 1.426], [6.166, 7.651, 3.462], [0.563, 2.73, 8.457], [7.012, 6.063, 8.297], [7.206, 9.653, 7.566], [1.504, 7.972, 6.612]]}}, "run_times": ["melt and quench on the learned potential PET-MAD-S 1.6 (with VASP's single points, to correct its pressure), 6 runs (99 to 101 atoms): 1,724 to 3,495 s each on 16 vCPUs (AMD EPYC, Intel Xeon).", "r²SCAN+rVV10 relaxation in VASP, 6 runs (99 to 101 atoms): 894 to 1,735 s each on 16 vCPUs (AMD EPYC).", "r²SCAN response to a field in VASP, 4 runs (99 to 101 atoms): 1,411 to 3,046 s each on 16 vCPUs (AMD EPYC, Intel Xeon).", "r²SCAN+rVV10 force constants in VASP, 4 runs (99 to 101 atoms): 1,793 to 2,104 s each on 16 vCPUs (AMD EPYC, Intel Xeon).", "r²SCAN+rVV10 elastic constants in VASP, 6 runs (99 to 101 atoms): 2,124 to 3,494 s each on 16 vCPUs (AMD EPYC).", "HSE06 levels in VASP, 4 runs (99 to 101 atoms): 222 to 374 s each on 16 vCPUs (AMD EPYC, Intel Xeon).", "r²SCAN optical spectrum in VASP, 4 runs (99 to 101 atoms): 1,476 to 2,737 s each on 16 vCPUs (AMD EPYC)."]}